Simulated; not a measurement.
{"material": "amorphous Si₆₇La₃₃ oxide", "family": "silicate glasses and oxynitrides", "design": {"base": "Si", "second": "La", "second_percent": 33, "third": null, "third_percent": 0, "fourth": null, "fourth_percent": 0, "nitrogen": 0}, "nominal_atomic_percent": {"La": 11.64, "O": 64.73, "Si": 23.63}, "method": "One cell of this glass, which learned potentials quenched from the melt and DFT then relaxed. One cell's values scatter about the glass's. Springs kept the hot anions from pairing. So fast a quench leaves more disorder than a real glass has, and the composition may really crystallise or unmix. VASP then calculated the cells in r²SCAN+rVV10 at one k-point, without spin. A cell counts as relaxed if no force is over 0.15 eV/Å. A learned potential proposes how the ions follow a strain or a field, and directions in which it slides are pinned. That can leave one cell's modulus a fifth too high. The moduli are Voigt's averages, an upper bound. Neighbours are counted within 1.32 times the cation's usual distance to its three nearest anions, and their means are over the cations. The mean bond length averages each kind of bond's median. The formation energy is from the elements' crystals and molecules, whose runs had their own cutoff and k-meshes, with no correction. The electrons' responses are plain r²SCAN's. The spectrum is of independent electrons on a finer mesh, with the empty bands raised by HSE06's shift. Tauc's line is fitted where α is 30,000 to 200,000 per cm, and no gap is given where it ends well below the cells' lowest transitions. The index is at 633 nm, from ε∞ in a finite field, with that spectrum's dispersion.", "check_against_measurements": {"summary": "Against measurements on dense films and bulk glasses of oxides and oxynitrides, this method's mean error, and its root-mean-square error in a change, were: density 1% low and 5% (45 cases); Young's modulus 18% low and 21% (29 cases); index 1% high and 3% (34 cases); dielectric constant κ 3% low and 37% (76 cases); Tauc gap 13% low and 23% (31 cases, and 1 with no value). Over amorphous materials of all sorts, they were 1% high and 2% for 50 bond lengths, and 1% high and 13% for 53 coordination numbers. No formation energy or thermal conductivity was compared.", "properties": {"density": {"bar": "met", "least_change_taken_as_resolved": "12%"}, "Young's modulus": {"bar": "missed, with an error in a change of 21% (23% among films), against a bar of 11% and 64% for predicting no change", "least_change_taken_as_resolved": "26%"}, "refractive index": {"bar": "missed, with an error in a change of 4.1% among films, against a bar of 3.5% and 19% for predicting no change", "least_change_taken_as_resolved": "7%"}, "dielectric constant κ": {"bar": "missed, with an error in a change of 37% (45% among films), against a bar of 15% and 90% for predicting no change", "least_change_taken_as_resolved": "57%"}, "Tauc gap": {"bar": "missed, with an error in a change of 23%, against a bar of 9% and 39% for predicting no change", "least_change_taken_as_resolved": "26%"}, "mean bond length": {"bar": "missed, with an error in a change of 2.7% among films, against a bar of 2% and 22% for predicting no change", "least_change_taken_as_resolved": "4%"}, "mean coordination number": {"bar": "missed, with an error in a change of 13% (15% among films), against a bar of 10% and 69% for predicting no change", "least_change_taken_as_resolved": "17%"}}}, "known_limit": "In the comparison with measurements, five of nine films with much La or Zr had a calculated κ of 1.6 to 1.8 times the measured one, though two of LaLuO₃ had a third too little. So a rise in κ that comes from adding either may not be real.", "atoms_in_the_cell": {"La": 12, "O": 66, "Si": 24}, "density_g_per_cm3": 3.8, "youngs_modulus_gpa": 73.596, "mean_coordination": 5.056, "mean_bond_length_angstrom": 2.047, "formation_energy_ev_per_atom": -3.263, "static_dielectric_constant": 9.12, "refractive_index": 1.689, "tauc_gap_ev": 6.499, "bulk_modulus_gpa": 57.285, "shear_modulus_gpa": 28.617, "electronic_dielectric_constant": 2.81, "hse06_gap_between_levels_at_gamma_ev": 5.535, "failures": [], "structure_from_the_learned_potential": {"cubic_cell_side_angstrom": 11.425, "positions_angstrom": {"La": [[9.228, 5.585, 2.933], [7.946, 2.634, 1.049], [9.99, 5.463, 10.377], [4.03, 3.488, 1.994], [4.067, 4.174, 6.68], [2.981, 10.426, 2.212], [9.212, 9.374, 5.361], [1.43, 5.201, 4.146], [3.127, 1.211, 9.952], [4.543, 8.242, 9.703], [1.115, 10.268, 7.298], [5.971, 11.281, 4.31]], "O": [[11.262, 6.904, 3.397], [1.965, 8.995, 5.646], [4.889, 10.665, 10.039], [0.449, 8.872, 1.557], [0.804, 2.017, 11.291], [3.228, 11.067, 8.075], [11.043, 11.151, 5.525], [5.074, 0.601, 6.227], [0.94, 4.564, 10.825], [9.302, 9.425, 1.093], [8.238, 5.151, 4.981], [10.63, 8.929, 7.298], [5.828, 6.657, 10.885], [3.526, 2.176, 7.769], [5.998, 4.422, 1.161], [4.49, 8.109, 6.195], [8.254, 4.809, 7.657], [3.36, 3.538, 10.757], [10.385, 3.651, 0.805], [6.102, 8.578, 8.181], [10.548, 6.614, 0.907], [4.139, 6.182, 1.942], [9.655, 2.479, 5.634], [5.193, 10.839, 1.897], [6.634, 6.638, 6.49], [10.56, 1.544, 3.433], [8.069, 5.06, 0.021], [1.394, 0.495, 3.619], [6.13, 1.066, 11.28], [5.875, 1.975, 2.214], [2.338, 3.013, 4.748], [4.338, 4.958, 4.178], [9.35, 0.919, 7.697], [1.692, 6.635, 1.704], [7.484, 0.149, 9.321], [3.187, 7.311, 4.059], [7.372, 2.358, 6.798], [5.794, 3.961, 8.116], [11.287, 11.202, 0.663], [7.107, 9.377, 2.519], [8.188, 0.231, 5.341], [3.813, 1.149, 3.601], [2.433, 5.106, 8.711], [9.824, 1.1, 10.318], [2.436, 0.661, 5.914], [8.609, 3.189, 3.145], [3.679, 1.164, 0.856], [0.168, 6.413, 7.87], [6.878, 9.23, 5.669], [9.628, 7.347, 9.265], [9.256, 6.987, 6.618], [8.073, 0.287, 1.676], [10.858, 4.149, 4.039], [7.248, 6.769, 1.712], [3.04, 6.21, 10.957], [2.426, 7.769, 8.385], [1.573, 3.718, 1.858], [7.063, 9.945, 11.319], [4.018, 9.772, 4.156], [5.771, 7.341, 3.714], [10.627, 10.412, 3.146], [8.471, 7.689, 3.807], [0.872, 0.125, 9.608], [3.406, 8.518, 0.731], [8.09, 2.742, 9.26], [2.263, 5.797, 6.35]], "Si": [[11.247, 0.23, 4.033], [5.243, 0.86, 1.242], [11.366, 0.724, 10.758], [3.398, 8.604, 5.105], [7.123, 7.814, 2.954], [8.627, 1.436, 6.298], [8.068, 5.857, 6.372], [0.547, 3.47, 0.648], [6.651, 5.759, 0.478], [3.093, 6.98, 0.963], [8.692, 1.203, 9.139], [10.707, 10.006, 1.569], [6.077, 8.195, 6.634], [6.374, 11.094, 10.402], [1.821, 6.414, 7.794], [0.206, 7.274, 1.869], [4.463, 6.429, 3.543], [2.506, 1.436, 4.47], [7.858, 10.19, 1.292], [3.699, 0.739, 6.99], [2.502, 4.801, 10.319], [10.285, 7.448, 7.831], [9.884, 2.864, 4.086], [7.304, 3.504, 7.967]]}}, "structure_relaxed_by_dft": {"cubic_cell_side_angstrom": 11.407, "positions_angstrom": {"La": [[9.21, 5.573, 2.909], [7.935, 2.624, 1.023], [9.974, 5.49, 10.362], [4.029, 3.46, 2.028], [4.082, 4.161, 6.655], [2.968, 10.404, 2.185], [9.193, 9.365, 5.35], [1.424, 5.194, 4.149], [3.122, 1.212, 9.937], [4.543, 8.217, 9.682], [1.099, 10.293, 7.296], [5.955, 11.261, 4.288]], "O": [[11.245, 6.898, 3.408], [1.936, 8.964, 5.673], [4.873, 10.638, 10.023], [0.479, 8.867, 1.571], [0.792, 2.026, 11.291], [3.227, 11.043, 8.054], [11.023, 11.15, 5.52], [5.082, 0.619, 6.206], [0.927, 4.567, 10.826], [9.302, 9.386, 1.077], [8.197, 5.126, 4.963], [10.603, 8.93, 7.283], [5.805, 6.626, 10.873], [3.538, 2.173, 7.758], [5.985, 4.394, 1.163], [4.479, 8.099, 6.185], [8.256, 4.81, 7.648], [3.348, 3.524, 10.748], [10.358, 3.662, 0.843], [6.109, 8.58, 8.167], [10.54, 6.629, 0.912], [4.148, 6.169, 1.942], [9.641, 2.486, 5.621], [5.191, 10.793, 1.874], [6.623, 6.632, 6.478], [10.541, 1.546, 3.417], [8.065, 5.044, 0.038], [1.393, 0.486, 3.606], [6.13, 1.049, 11.25], [5.882, 1.941, 2.213], [2.338, 3.013, 4.719], [4.331, 4.954, 4.183], [9.35, 0.932, 7.684], [1.701, 6.615, 1.719], [7.473, 0.135, 9.282], [3.172, 7.306, 4.051], [7.359, 2.369, 6.803], [5.791, 3.998, 8.123], [11.282, 11.185, 0.672], [7.112, 9.365, 2.516], [8.169, 0.245, 5.323], [3.815, 1.156, 3.579], [2.41, 5.082, 8.701], [9.799, 1.096, 10.317], [2.44, 0.665, 5.899], [8.58, 3.185, 3.129], [3.677, 1.147, 0.847], [0.169, 6.417, 7.864], [6.861, 9.218, 5.638], [9.581, 7.342, 9.232], [9.252, 6.977, 6.578], [8.092, 0.279, 1.651], [10.834, 4.15, 4.019], [7.224, 6.751, 1.717], [3.032, 6.198, 10.94], [2.445, 7.743, 8.393], [1.58, 3.722, 1.874], [7.062, 9.915, 11.288], [3.978, 9.775, 4.16], [5.759, 7.344, 3.719], [10.598, 10.392, 3.142], [8.466, 7.671, 3.804], [0.871, 0.13, 9.601], [3.399, 8.505, 0.737], [8.07, 2.737, 9.263], [2.278, 5.791, 6.343]], "Si": [[11.225, 0.231, 4.019], [5.243, 0.839, 1.231], [11.347, 0.73, 10.757], [3.369, 8.596, 5.109], [7.114, 7.803, 2.955], [8.611, 1.446, 6.29], [8.056, 5.849, 6.352], [0.539, 3.477, 0.672], [6.636, 5.736, 0.484], [3.097, 6.959, 0.965], [8.677, 1.198, 9.125], [10.697, 9.984, 1.565], [6.066, 8.19, 6.62], [6.367, 11.059, 10.367], [1.824, 6.399, 7.79], [0.222, 7.268, 1.884], [4.456, 6.425, 3.544], [2.505, 1.431, 4.451], [7.861, 10.163, 1.275], [3.707, 0.735, 6.975], [2.49, 4.789, 10.31], [10.262, 7.443, 7.806], [9.857, 2.864, 4.067], [7.296, 3.515, 7.973]]}}, "run_times": ["melt and quench on the learned potential PET-MAD-S 1.6 (with VASP's single points, to correct its pressure), 6 runs (102 atoms): 5,631 to 14,073 s each on 4 vCPUs (AMD EPYC).", "r²SCAN+rVV10 relaxation in VASP, 6 runs (102 atoms): 323 to 3,874 s each on 16 vCPUs (AMD EPYC, Intel Xeon).", "r²SCAN response to a field in VASP, 4 runs (102 atoms): 1,627 to 2,665 s each on 16 vCPUs (AMD EPYC, Intel Xeon).", "r²SCAN+rVV10 force constants in VASP, 4 runs (102 atoms): 712 to 2,065 s each on 16 vCPUs (AMD EPYC, Intel Xeon).", "r²SCAN+rVV10 elastic constants in VASP, 6 runs (102 atoms): 995 to 2,264 s each on 16 vCPUs (AMD EPYC, Intel Xeon).", "HSE06 levels in VASP, 4 runs (102 atoms): 183 to 311 s each on 16 vCPUs (AMD EPYC).", "r²SCAN optical spectrum in VASP, 4 runs (102 atoms): 774 to 1,125 s each on 16 vCPUs (AMD EPYC, Intel Xeon).", "r²SCAN response to a field in VASP (again, by damped steps, as the Born charges had missed their sum rule) (102 atoms): 2,260 s on 16 vCPUs (AMD EPYC)."]}